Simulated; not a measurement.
{"formula": "Mn3V(PO4)6", "space_group": "R3", "property": "band gap", "method": {"name": "HSE06, without phonons or spin–orbit coupling", "program": "dft", "known_error": "In our tests on 44 magnetic insulators of 3d metals, HSE06 missed the measured gap, mostly an edge of absorption, by 0.7 eV on average, and was usually too wide."}, "notes": ["Those differ slightly, which adds to the error of any difference between the runs, and can by itself fail a check.", "The least direct gap is taken within one spin.", "HSE06 can hold up moments and open a false gap in a compound that is really a metal, as many with one d electron or a mixed valence are.", "Coordinates of k are in the reciprocal axes of the conventional cell.", "The remaining notes are on the crystal's structure and ground state.", "r²SCAN+U can choose the wrong magnetic order, or give one to a crystal that really has none."], "caution": "The crystal's structure or ground state is in some doubt; see the notes after the results.", "structure": {"cell": {"a": 8.129, "c": 21.411}, "sites": [["Mn", "3a", 0, 0, 0], ["Mn", "3a", 0, 0, 0.2139], ["Mn", "3a", 0, 0, 0.5069], ["V", "3a", 0, 0, 0.7212], ["P", "9b", 0.0015, 0.2858, 0.6087], ["P", "9b", 0.0026, 0.7211, 0.1108], ["O", "9b", 0.0065, 0.8135, 0.0487], ["O", "9b", 0.0284, 0.1959, 0.9474], ["O", "9b", 0.0822, 0.2172, 0.5562], ["O", "9b", 0.0884, 0.2207, 0.2639], ["O", "9b", 0.1478, 0.4798, 0.3366], ["O", "9b", 0.1599, 0.6857, 0.437], ["O", "9b", 0.1985, 0.7473, 0.8304], ["O", "9b", 0.2016, 0.7549, 0.1229]], "relaxed_in": "r²SCAN+U (U = 1.7 eV on Mn and 1 eV on V)", "starting_structure": "a calculated one from the Alexandria database"}, "values": {"band_gap_eV": 0.19, "gap_type": "indirect", "valence_top_at": "zone-boundary point k = (0.5, 0, 0.5)", "conduction_bottom_at": "zone-boundary point k = (0, 0, 1.5)", "least_direct_gap_eV": 0.25, "least_direct_gap_at": "zone-boundary point k = (0.5, 0, 0.5)", "sizes_of_the_largest_moments_within_atomic_spheres_μB": {"Mn": 2.63, "O": 0.13}}, "ground_state": {"method": "r²SCAN+U", "program": "dft", "energy_above_hull_meV_per_atom": 56, "band_gap_eV": 0.0, "magnetic_order": "ferrimagnetic", "kind_of_order_is_decided_in_this_method": false}, "notes_on_the_results": {"notes": ["Both edges belong to the majority spin.", "The remaining notes are on the crystal's structure and ground state.", "The magnetic order is undecided, since the lowest states are too close to rank with confidence.", "The ground state's Fermi level lies less than 0.1 eV below a gap of about 1.8 eV, with 1 hole between them for every 34 atoms. A functional without exact exchange, or a high symmetry, can spread out a carrier that the real crystal traps.", "The crystal comes out as a metal with its U, which suits insulators: a U favours moments, and an order of charges or orbitals that would open a gap can be missed."]}, "run_times": {"this_property": ["HSE06 single point with band energies, 2 runs (34 atoms, 48 k-points, spin-polarised): 4.8 min (bands at 12 k-points) and 5.2 min (bands at 7 k-points) on 32 vCPUs (AMD EPYC).", "PBEsol+U single point, 6 runs (34 atoms, 8 k-points, spin-polarised): 20 to 25 s each on 4 vCPUs (AMD EPYC), summing to 2.3 min.", "PBEsol+U search for the lowest filling of the orbitals (34 atoms, 8 k-points, spin-polarised, light settings): 32 s on 4 vCPUs (AMD EPYC).", "HSE06 single point with band energies (34 atoms, 48 k-points, bands at 12 k-points, spin-polarised): 67 min on 32 vCPUs (AMD EPYC).", "Together these used 41 vCPU-hours."]}}